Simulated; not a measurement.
{"formula": "TiTaMoO6", "space_group": "P-31c", "property": "lattice thermal conductivity", "of": {"temperature_K": 300}, "method": {"name": "harmonic phonons by finite displacements in r²SCAN+U", "program": "Our DFT code for the forces and phonopy 4.13 for the interpolation, with our own scripts for the force constants and sums", "known_error": "In our tests of r²SCAN, 11 of 136 crystals with a measured structure had an imaginary mode, and in 7 crystals whose lowest mode was at 20i to 73i cm⁻¹, VASP's lay within 9 cm⁻¹ of it."}, "notes": ["The values leave out spin–orbit coupling.", "The remaining notes are on the crystal's structure and ground state.", "The gap in r²SCAN+U may be too narrow, but a U on Mo or W can also open a gap in a crystal that is really a metal.", "r²SCAN+U can choose the wrong magnetic order, or give one to a crystal that really has none."], "caution": "Some of these results are doubtful; see the notes after them.", "structure": {"cell": {"a": 5.135, "c": 8.986}, "sites": [["Ti", "2c", "1/3", "2/3", 0.25], ["Ta", "2d", "2/3", "1/3", 0.25], ["Mo", "2b", 0, 0, 0], ["O", "12i", 0.0027, 0.3504, 0.1335]], "relaxed_in": "r²SCAN+U (U = 1.4 eV on Ti and 2.7 eV on Mo)", "starting_structure": "a calculated one from the Alexandria database"}, "values": {"conductivity_W_per_m_K": null}, "ground_state": {"method": "r²SCAN+U", "program": "our DFT code", "energy_above_hull_meV_per_atom": 42, "magnetic_order": "antiferromagnetic"}, "notes_on_the_results": {"notes": ["No conductivity was calculated, since the Boltzmann equation needs every phonon to be real.", "There are imaginary modes at 1 of the 4 wavevectors that were calculated. The lowest calculated mode is 27i cm⁻¹ at Γ. It has 70% of its kinetic energy on Ta and 30% on Ti, and moves the atoms mostly along c. Ti moves furthest. So the crystal would distort at 0 K, unless zero-point motion prevents it. Heat can make such a structure stable, which harmonic phonons can't show."]}, "run_times": {"this_property": ["Our DFT code, r²SCAN+U single point, 48 runs (spin-polarised): from 13 s (18 atoms, 144 k-points) to 98 s (36 atoms, 72 k-points) on 16 vCPUs (AMD EPYC), summing to 48 min.", "Our DFT code, PBEsol+U single point (18 atoms, 48 k-points, spin-polarised): 10 s on 4 vCPUs (AMD EPYC).", "Our DFT code, PBEsol+U single point (18 atoms, 320 k-points, spin-polarised): 12 s on 16 vCPUs (AMD EPYC).", "Our DFT code, PBEsol+U relaxation (18 atoms, 48 k-points, spin-polarised, 6 steps): 11 s on 16 vCPUs (AMD EPYC).", "Our DFT code, PBEsol+U single point with band energies, 3 runs (18 atoms, 320 k-points, spin-polarised): from 12 s (bands at 43 k-points) to 18 s (bands at 72 k-points) on 16 vCPUs (AMD EPYC), summing to 43 s.", "Our DFT code, PBEsol+U DFPT permittivity and Born charges with their ground state (18 atoms, 75 k-points, further k-points of its own for the field's response, spin-polarised): 31 s on 16 vCPUs (AMD EPYC).", "phonopy, phonon spectrum and thermal properties from given force constants (18 atoms): 7 s on 4 vCPUs (AMD EPYC).", "phonopy, phonon density of states from given force constants (18 atoms): 4 s on 4 vCPUs (AMD EPYC).", "Together these used 13 vCPU-hours."]}}